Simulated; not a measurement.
{"formula": "ZrSnO4", "space_group": "I-4m2", "property": "piezoelectric response", "method": {"name": "r²SCAN, from the Berry phases and stresses of strained cells, the Born charges and the vibrations at Γ, at 0 K", "program": "dft", "known_error": "In our tests of r²SCAN on three crystals like wurtzite, d₃₃ was 2 to 20% from the measured one, and a soft crystal's coefficients, or those whose electrons' and atoms' parts largely cancel, can be much further off."}, "notes": ["The coefficients are the independent ones of one domain, in Voigt's notation, with x along a and y in the plane of a and b. e is for a held strain, and d for a free crystal. Both change sign in the inverted crystal.", "The values leave out spin–orbit coupling.", "The remaining notes are on the crystal's structure and ground state.", "The gap in r²SCAN is typically 20 to 30% too narrow, by our tests."], "caution": "The crystal's structure or ground state is in some doubt; see the notes after the results.", "values": {"largest_longitudinal_e_C_per_m2": 0.12, "largest_longitudinal_d_pC_per_N": 0.6, "largest_shear_d_pC_per_N": 2.6, "size_of_hydrostatic_d_pC_per_N": 0.0, "largest_longitudinal_g_mV_m_per_N": 6.6, "largest_thickness_coupling_k2_percent": 0.1, "largest_shear_thickness_coupling_k2_percent": 0.4, "largest_clamped_film_e31f_C_per_m2": 0.29, "largest_harvesting_figure_GPa": 0.9, "e_C_per_m2": {"e15": -0.01, "e31": -0.29}, "d_pC_per_N": {"d15": -0.4, "d31": -1.3}, "elastic_constants_GPa": {"C11": 321, "C12": 98.6, "C13": 137, "C33": 230, "C44": 25.9, "C66": 37.2}}, "structure": {"cell": {"a": 3.969, "c": 10.718}, "sites": [["Zr", "2a", 0, 0, 0], ["Sn", "2c", 0, 0.5, 0.25], ["O", "4e", 0, 0, 0.2027], ["O", "4f", 0, 0.5, 0.0541]], "relaxed_in": "r²SCAN", "starting_structure": "a calculated one from the Alexandria database"}, "ground_state": {"method": "r²SCAN", "program": "dft", "energy_above_hull_meV_per_atom": 86, "magnetic_order": "none"}, "notes_on_the_results": {"notes": ["The longitudinal e is largest in size along (x, y, z) = (0.82, 0.00, 0.58), at −0.12 C/m². Of that, +0.16 comes from the electrons with the atoms held, and −0.28 from the atoms' shifts, to which the vibration at 146 cm⁻¹ (37% Zr, 32% Sn and 31% O, by kinetic energy) gives −0.17.", "A plate's most nearly longitudinal thickness vibration has a coupling k² of up to 0.1%, with the plate's normal along (x, y, z) = (0.77, 0.00, 0.64). Along it, the static permittivity with the cell held is 11.0, and the stiffness against stretching is 242 GPa. A shear thickness vibration's k² is up to 0.4%, with the normal along (x, y, z) = (0.40, 0.40, 0.83). Its motion is along (x, y, z) = (0.71, −0.71, 0.00), with an e of 0.14 C/m² in size and a stiffness at zero field of 52.9 GPa. The static permittivity along that normal is 10.7.", "In a film that its substrate holds in the plane, the transverse coefficient e₃₁,f, which is the charge on its faces for a stretch in the plane, is up to 0.29 C/m² in size, with the film's normal along c. With that normal, e₃₁,f is −0.29 C/m² for a stretch along (x, y, z) = (1.00, 0.00, 0.00), against +0.29 for one across that. Of the −0.29, +0.08 comes from the electrons with the atoms held, and −0.37 from the atoms' shifts, to which the vibration at 398 cm⁻¹ (78% O and 12% Zr, by kinetic energy) gives −0.19. The harvesting figure e₃₁,f²/ε is up to 0.90 GPa, with the normal along c, where the film's relative permittivity is 10.5.", "In size, the largest longitudinal d is 0.6 pC/N, along (x, y, z) = (0.82, 0.00, 0.58). The largest voltage coefficient g of a plate with electrodes on its faces, which is d over the free crystal's permittivity, both along its normal, is 6.6 mV m/N, along (x, y, z) = (0.81, 0.00, 0.58). The largest shear coefficient of any cut is 2.6 pC/N in size, with the field along c, and the shear in the plane normal to the field. The crystal isn't polar, so an equal pressure on all sides gives no polarisation.", "The remaining notes are on the crystal's structure and ground state.", "Another structure of this formula, one from Alexandria in space group Cmmm, lies 44 meV per atom below the crystal."]}, "run_times": {"this_property": ["r²SCAN DFPT Γ-point phonons, permittivity and Born charges with their ground state (6 atoms, 128 k-points, further k-points of its own for the field's response): 23 s on 4 vCPUs (AMD EPYC).", "r²SCAN single point with Berry-phase polarisation, 5 runs (6 atoms, 7×7×7 k-mesh): 6 to 10 s each on 4 vCPUs (AMD EPYC), summing to 39 s.", "Together these used 4.1 vCPU-minutes."]}}